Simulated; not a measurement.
{"formula": "Au6Ge2Sb", "space_group": "C2/m", "property": "Bader charges", "method": {"name": "r²SCAN, with Bader's analysis of the density", "program": "our DFT code", "known_error": "In our tests on over 100 crystals, our DFT code's and VASP's mean charges of an element differed by 0.01 e in the median, and by about 0.3 e at most, in perchlorates, where our DFT code's match a calculation with all the electrons."}, "notes": ["A Bader charge is not an oxidation state: in a salt it's usually smaller, and in an alloy it also counts how the atoms share the space.", "Our own script averages the atoms' charges, and gives any maximum of the density on a bond between two like atoms of a non-metal or metalloid to those atoms.", "Electrons between the atoms, as in an electride, count as an atom's unless the density has a maximum there.", "The values leave out spin–orbit coupling."], "structure": {"cell": {"a": 11.836, "b": 3.752, "c": 8.207, "beta": 99.94}, "sites": [["Au", "4i", 0.0143, 0, 0.6684], ["Au", "4i", 0.303, 0, 0.3012], ["Au", "4i", 0.3216, 0, 0.9417], ["Ge", "4i", 0.3565, 0, 0.6217], ["Sb", "2a", 0, 0, 0]], "relaxed_in": "r²SCAN", "starting_structure": "a calculated one from the Alexandria database"}, "values": {"mean_charges_e": {"Au": -0.32, "Ge": 0.6, "Sb": 0.72}, "mean_basin_volumes_Å3": {"Au": 21.2, "Ge": 15.8, "Sb": 20.4}}, "ground_state": {"method": "r²SCAN", "program": "our DFT code", "energy_above_hull_meV_per_atom": 89, "magnetic_order": "none"}, "run_times": {"this_property": ["Our DFT code, r²SCAN single point with Bader charges (9 atoms, 540 k-points): 16 s on 16 vCPUs (AMD EPYC)."]}}